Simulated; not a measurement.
{"series": "elimination from an adsorbed fragment, as the crystal changes (reaction: GeH₂* → Ge* + H₂(g); face: (001)-2×1; cover of the other sites: H; site: neighbouring atoms of two dimers in one row, bridged)", "what_changes": "the crystal", "about": "These values are gathered from the members' own records, and the series may have further members that aren't given here. A pair of members is compared in the methods that have both. The methods disagree on it if two put it in opposite orders, each by more than any stated margin, and it's otherwise too close to tell if one is within that margin. Signs are counted likewise. A percentage is null where the mean size is within the margin. Agreement between methods doesn't show that they're right.", "quantities": [{"quantity": "the barrier from the lowest earlier minimum on the surface to the saddle, in eV", "methods_and_checks": ["Plane-wave PAW DFT on slabs in the DFT code, with no zero-point terms. A learned potential proposed the structures, r²SCAN+rVV10 converged them, and any other method is a single point on those. This sort of step hasn't been checked against measurements. Where 17 of our saddles' energies from the gas were set against experiments, mostly for small molecules on silicon and metals, r²SCAN+rVV10 was off by 0.38 eV on average (70% of their mean size), and too low in 16. On the same structures the error was 0.30 eV (55%) in rev-vdW-DF2, 0.28 eV (51%) in RPBE. RPBE has no dispersion term, so can put a state that dispersion binds, as it does a large adsorbed molecule, far too high. The methods' agreement is therefore also counted without it. A value “on a cluster” is a hybrid's on the slab, corrected to the named method on a cluster that is cut from it, and so isn't independent of that hybrid's."], "members": [{"member": "Ge, bridging neighbouring atoms of two dimers in one row (Ge and Ge)", "r²SCAN+rVV10": 1.6, "CCSD(T) on a cluster": 1.78, "HSE06-D3(BJ)": 1.66, "rev-vdW-DF2": 1.43, "RPBE": 1.47, "ωB97M-V": 1.79}, {"member": "Si, bridging neighbouring atoms of two dimers in one row (Si and Si)", "r²SCAN+rVV10": 1.64, "CCSD(T) on a cluster": 1.79, "HSE06-D3(BJ)": 1.7, "rev-vdW-DF2": 1.49, "RPBE": 1.54, "ωB97M-V": 1.8}], "agreement": {"margin": 0.03, "all methods but CCSD(T) on a cluster and RPBE": {"on_each_member's_sign": {"agree": 2, "disagree": 0}, "on_each_pair's_order": {"agree": 0, "disagree": 0, "too_close_to_tell": 1}}, "all methods": {"on_each_member's_sign": {"agree": 2, "disagree": 0}, "on_each_pair's_order": {"agree": 0, "disagree": 0, "too_close_to_tell": 1}}, "HSE06-D3(BJ) against r²SCAN+rVV10": {"on_each_member's_sign": {"agree": 2, "disagree": 0}, "on_each_pair's_order": {"agree": 1, "disagree": 0}, "mean_difference": 0.06, "mean_absolute_difference_as_percent_of_the_mean_size": 3.7, "mean_absolute_difference_in_changes_between_members_as_percent_of_their_mean_size": 0.0}, "rev-vdW-DF2 against r²SCAN+rVV10": {"on_each_member's_sign": {"agree": 2, "disagree": 0}, "on_each_pair's_order": {"agree": 1, "disagree": 0}, "mean_difference": -0.16, "mean_absolute_difference_as_percent_of_the_mean_size": 9.9, "mean_absolute_difference_in_changes_between_members_as_percent_of_their_mean_size": 50.0}, "ωB97M-V against r²SCAN+rVV10": {"on_each_member's_sign": {"agree": 2, "disagree": 0}, "on_each_pair's_order": {"agree": 0, "disagree": 0, "too_close_to_tell": 1}, "mean_difference": 0.175, "mean_absolute_difference_as_percent_of_the_mean_size": 10.8, "mean_absolute_difference_in_changes_between_members_as_percent_of_their_mean_size": 75.0}, "CCSD(T) on a cluster against r²SCAN+rVV10": {"on_each_member's_sign": {"agree": 2, "disagree": 0}, "on_each_pair's_order": {"agree": 0, "disagree": 0, "too_close_to_tell": 1}, "mean_difference": 0.165, "mean_absolute_difference_as_percent_of_the_mean_size": 10.2, "mean_absolute_difference_in_changes_between_members_as_percent_of_their_mean_size": 75.0}, "RPBE against r²SCAN+rVV10": {"on_each_member's_sign": {"agree": 2, "disagree": 0}, "on_each_pair's_order": {"agree": 1, "disagree": 0}, "mean_difference": -0.115, "mean_absolute_difference_as_percent_of_the_mean_size": 7.1, "mean_absolute_difference_in_changes_between_members_as_percent_of_their_mean_size": 75.0}}}, {"quantity": "the largest rise on the whole way from the reactants to the products, any desorption included, in eV", "methods_and_checks": ["Plane-wave PAW DFT on slabs in the DFT code, with no zero-point terms. A learned potential proposed the structures, r²SCAN+rVV10 converged them, and any other method is a single point on those. This sort of step hasn't been checked against measurements. Where 17 of our saddles' energies from the gas were set against experiments, mostly for small molecules on silicon and metals, r²SCAN+rVV10 was off by 0.38 eV on average (70% of their mean size), and too low in 16. On the same structures the error was 0.30 eV (55%) in rev-vdW-DF2, 0.28 eV (51%) in RPBE. RPBE has no dispersion term, so can put a state that dispersion binds, as it does a large adsorbed molecule, far too high. The methods' agreement is therefore also counted without it. A value “on a cluster” is a hybrid's on the slab, corrected to the named method on a cluster that is cut from it, and so isn't independent of that hybrid's."], "members": [{"member": "Ge, bridging neighbouring atoms of two dimers in one row (Ge and Ge)", "r²SCAN+rVV10": 1.6, "CCSD(T) on a cluster": 1.78, "HSE06-D3(BJ)": 1.66, "rev-vdW-DF2": 1.43, "RPBE": 1.47, "ωB97M-V": 1.79}, {"member": "Si, bridging neighbouring atoms of two dimers in one row (Si and Si)", "r²SCAN+rVV10": 1.64, "CCSD(T) on a cluster": 1.79, "HSE06-D3(BJ)": 1.7, "rev-vdW-DF2": 1.49, "RPBE": 1.54, "ωB97M-V": 1.8}], "agreement": {"margin": 0.03, "all methods but CCSD(T) on a cluster and RPBE": {"on_each_member's_sign": {"agree": 2, "disagree": 0}, "on_each_pair's_order": {"agree": 0, "disagree": 0, "too_close_to_tell": 1}}, "all methods": {"on_each_member's_sign": {"agree": 2, "disagree": 0}, "on_each_pair's_order": {"agree": 0, "disagree": 0, "too_close_to_tell": 1}}, "HSE06-D3(BJ) against r²SCAN+rVV10": {"on_each_member's_sign": {"agree": 2, "disagree": 0}, "on_each_pair's_order": {"agree": 1, "disagree": 0}, "mean_difference": 0.06, "mean_absolute_difference_as_percent_of_the_mean_size": 3.7, "mean_absolute_difference_in_changes_between_members_as_percent_of_their_mean_size": 0.0}, "rev-vdW-DF2 against r²SCAN+rVV10": {"on_each_member's_sign": {"agree": 2, "disagree": 0}, "on_each_pair's_order": {"agree": 1, "disagree": 0}, "mean_difference": -0.16, "mean_absolute_difference_as_percent_of_the_mean_size": 9.9, "mean_absolute_difference_in_changes_between_members_as_percent_of_their_mean_size": 50.0}, "ωB97M-V against r²SCAN+rVV10": {"on_each_member's_sign": {"agree": 2, "disagree": 0}, "on_each_pair's_order": {"agree": 0, "disagree": 0, "too_close_to_tell": 1}, "mean_difference": 0.175, "mean_absolute_difference_as_percent_of_the_mean_size": 10.8, "mean_absolute_difference_in_changes_between_members_as_percent_of_their_mean_size": 75.0}, "CCSD(T) on a cluster against r²SCAN+rVV10": {"on_each_member's_sign": {"agree": 2, "disagree": 0}, "on_each_pair's_order": {"agree": 0, "disagree": 0, "too_close_to_tell": 1}, "mean_difference": 0.165, "mean_absolute_difference_as_percent_of_the_mean_size": 10.2, "mean_absolute_difference_in_changes_between_members_as_percent_of_their_mean_size": 75.0}, "RPBE against r²SCAN+rVV10": {"on_each_member's_sign": {"agree": 2, "disagree": 0}, "on_each_pair's_order": {"agree": 1, "disagree": 0}, "mean_difference": -0.115, "mean_absolute_difference_as_percent_of_the_mean_size": 7.1, "mean_absolute_difference_in_changes_between_members_as_percent_of_their_mean_size": 75.0}}}, {"quantity": "the reaction energy, in eV", "methods_and_checks": ["Plane-wave PAW DFT on slabs in the DFT code, with no zero-point terms. A learned potential proposed the structures, r²SCAN+rVV10 converged them, and any other method is a single point on those. This sort of step hasn't been checked against measurements. Where 17 of our saddles' energies from the gas were set against experiments, mostly for small molecules on silicon and metals, r²SCAN+rVV10 was off by 0.38 eV on average (70% of their mean size), and too low in 16. On the same structures the error was 0.30 eV (55%) in rev-vdW-DF2, 0.28 eV (51%) in RPBE. RPBE has no dispersion term, so can put a state that dispersion binds, as it does a large adsorbed molecule, far too high. The methods' agreement is therefore also counted without it. A value “on a cluster” is a hybrid's on the slab, corrected to the named method on a cluster that is cut from it, and so isn't independent of that hybrid's."], "members": [{"member": "Ge, bridging neighbouring atoms of two dimers in one row (Ge and Ge)", "r²SCAN+rVV10": 0.56, "CCSD(T) on a cluster": 0.57, "HSE06-D3(BJ)": 0.58, "rev-vdW-DF2": 0.3, "RPBE": 0.28, "ωB97M-V": 0.68}, {"member": "Si, bridging neighbouring atoms of two dimers in one row (Si and Si)", "r²SCAN+rVV10": 0.67, "CCSD(T) on a cluster": 0.71, "HSE06-D3(BJ)": 0.71, "rev-vdW-DF2": 0.46, "RPBE": 0.41, "ωB97M-V": 0.81}], "agreement": {"margin": 0.03, "all methods but CCSD(T) on a cluster and RPBE": {"on_each_member's_sign": {"agree": 2, "disagree": 0}, "on_each_pair's_order": {"agree": 1, "disagree": 0}}, "all methods": {"on_each_member's_sign": {"agree": 2, "disagree": 0}, "on_each_pair's_order": {"agree": 1, "disagree": 0}}, "HSE06-D3(BJ) against r²SCAN+rVV10": {"on_each_member's_sign": {"agree": 2, "disagree": 0}, "on_each_pair's_order": {"agree": 1, "disagree": 0}, "mean_difference": 0.03, "mean_absolute_difference_as_percent_of_the_mean_size": 4.9, "mean_absolute_difference_in_changes_between_members_as_percent_of_their_mean_size": 18.2}, "rev-vdW-DF2 against r²SCAN+rVV10": {"on_each_member's_sign": {"agree": 2, "disagree": 0}, "on_each_pair's_order": {"agree": 1, "disagree": 0}, "mean_difference": -0.235, "mean_absolute_difference_as_percent_of_the_mean_size": 38.2, "mean_absolute_difference_in_changes_between_members_as_percent_of_their_mean_size": 45.5}, "ωB97M-V against r²SCAN+rVV10": {"on_each_member's_sign": {"agree": 2, "disagree": 0}, "on_each_pair's_order": {"agree": 1, "disagree": 0}, "mean_difference": 0.13, "mean_absolute_difference_as_percent_of_the_mean_size": 21.1, "mean_absolute_difference_in_changes_between_members_as_percent_of_their_mean_size": 18.2}, "CCSD(T) on a cluster against r²SCAN+rVV10": {"on_each_member's_sign": {"agree": 2, "disagree": 0}, "on_each_pair's_order": {"agree": 1, "disagree": 0}, "mean_difference": 0.025, "mean_absolute_difference_as_percent_of_the_mean_size": 4.1, "mean_absolute_difference_in_changes_between_members_as_percent_of_their_mean_size": 27.3}, "RPBE against r²SCAN+rVV10": {"on_each_member's_sign": {"agree": 2, "disagree": 0}, "on_each_pair's_order": {"agree": 1, "disagree": 0}, "mean_difference": -0.27, "mean_absolute_difference_as_percent_of_the_mean_size": 43.9, "mean_absolute_difference_in_changes_between_members_as_percent_of_their_mean_size": 18.2}}}]}